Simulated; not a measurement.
{"formula": "Bi2Mo2O9", "space_group": "P2_1/c", "property": "a calculation that gave no result", "of": "relaxed structure and ground state", "method": {"name": "BEEF-vdW", "program": "VASP 6.6.1", "in_general": "The crystal is relaxed with density functional theory in VASP, a plane-wave PAW code, using BEEF-vdW, a nonlocal van der Waals functional that was trained on molecules, solids and surfaces, with spin. DFT starts from a learned potential's guess (PET-MAD or PET-OMat) where that lies near the starting structure, and from the starting structure too where the guess goes far. A few collinear magnetic orders are tried wherever a moment survives, and the relaxation keeps the starting symmetry unless such an order lowers it. All this is at 0 K, for perfectly ordered crystals, without zero-point energy, spin–orbit coupling or a Hubbard U. VASP gives the energies, forces and stresses, and our own optimiser moves the atoms and the cell, with the stress corrected for the finite cutoff."}, "notes": ["Its times may leave out other runs that it had begun."], "structure": {"relaxed_in": null, "starting_structure": "a measured one from the Crystallography Open Database", "before_relaxation": {"space_group": "P2_1/c", "cell": {"a": 11.899, "b": 10.813, "c": 16.86, "beta": 134.76}, "sites": [["Bi", "4e", 0.0027, 0.1232, 0.2441], ["Bi", "4e", 0.3408, 0.6228, 0.253], ["Bi", "4e", 0.345, 0.6229, 0.6033], ["Bi", "4e", 0.3566, 0.1209, 0.6002], ["Mo", "4e", 0.0053, 0.625, 0.9216], ["Mo", "4e", 0.0079, 0.6272, 0.5893], ["Mo", "4e", 0.3301, 0.623, 0.9173], ["Mo", "4e", 0.3365, 0.1321, 0.9209], ["O", "4e", 0.075, 0.241, 0.674], ["O", "4e", 0.079, 0.505, 0.899], ["O", "4e", 0.091, 0.006, 0.907], ["O", "4e", 0.098, 0.74, 0.694], ["O", "4e", 0.137, 0.2, 0.038], ["O", "4e", 0.143, 0.056, 0.595], ["O", "4e", 0.158, 0.563, 0.605], ["O", "4e", 0.168, 0.687, 0.056], ["O", "4e", 0.211, 0.512, 0.808], ["O", "4e", 0.214, 0.249, 0.899], ["O", "4e", 0.22, 0.743, 0.909], ["O", "4e", 0.227, 0.011, 0.823], ["O", "4e", 0.432, 0.546, 0.044], ["O", "4e", 0.436, 0.066, 0.053], ["O", "4e", 0.449, 0.692, 0.903], ["O", "4e", 0.453, 0.187, 0.903], ["O", "4e", 0.467, 0.739, 0.752], ["O", "4e", 0.472, 0.007, 0.745]]}}, "notes_on_the_results": {"notes": ["It was stopped before it finished."]}, "run_times": {"this_calculation": ["The learned potential PET-MAD, first guess at the structure, which DFT may not use (104 atoms): 50 s on 4 vCPUs (AMD EPYC).", "VASP, BEEF-vdW single point, 2 runs (104 atoms): 63 min (4 k-points, spin-polarised, light settings) and 1.9 h (3×3×3 k-mesh) on 32 vCPUs (AMD EPYC).", "The learned potential PET-OMat, finite-difference Hessian to precondition DFT's relaxation (104 atoms): 59 s on 4 vCPUs (AMD EPYC).", "VASP, BEEF-vdW relaxation (104 atoms, 4 k-points, 5 steps): 2.5 h on 32 vCPUs (AMD EPYC).", "VASP, BEEF-vdW single point with band energies, unfinished, 2 runs (104 atoms): 10 h (8 k-points) and 10 h (3×3×3 k-mesh) on 32 vCPUs (AMD EPYC).", "Together these used 815 vCPU-hours."]}}